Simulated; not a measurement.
{"formula": "BaTh(PO4)2", "space_group": "C2/c", "property": "dielectric response", "method": {"name": "r²SCAN perturbation theory, at 0 K", "program": "dft", "known_error": "In our tests against measurements, in r²SCAN, electronic permittivities of main-group and closed-shell compounds were typically 4% too high (65 crystals), and static ones under 20 were 4% off (85, mostly measured at room temperature)."}, "notes": ["The indices and the reflectance, at normal incidence, hold well below the gap and above the vibrations, and the polarisability is by Clausius and Mossotti's relation. A single permittivity is a mean over directions, and the single index and the reflectance follow from the mean electronic permittivity. The principal indices are listed lowest first, and the birefringence is their spread.", "Tensors have x along a and y in the plane of a and b, and a Born tensor is that of the atom at its site's listed position, with a row for each direction of the field. An element's sites are numbered in the structure's order.", "The listed frequencies are harmonic, at Γ and transverse, with each degenerate set given once. Stability away from Γ wasn't calculated.", "The values leave out spin–orbit coupling.", "The remaining notes are on the crystal's structure and ground state.", "The gap in r²SCAN is typically 20 to 30% too narrow, by our tests.", "With spin–orbit coupling a gap in r²SCAN is usually too narrow, so it needn't be nearer the real one than the gap without."], "structure": {"cell": {"a": 12.769, "b": 5.453, "c": 9.544, "beta": 101.76}, "sites": [["Ba", "4c", 0.25, 0.25, 0], ["Th", "4e", 0, 0.1774, 0.25], ["P", "8f", 0.0919, 0.2654, 0.6089], ["O", "8f", 0.0267, 0.1905, 0.9116], ["O", "8f", 0.1112, 0.4819, 0.1801], ["O", "8f", 0.1274, 0.2775, 0.4641], ["O", "8f", 0.1537, 0.0603, 0.7034]], "relaxed_in": "r²SCAN", "starting_structure": "a calculated one from the Materials Project"}, "values": {"static_permittivity": 14.5, "electronic_permittivity": 3.15, "ionic_permittivity": 11.3, "refractive_index": 1.77, "principal_refractive_indices": [1.712, 1.797, 1.811], "birefringence": 0.099, "reflectance_below_the_gap": 0.078, "electronic_polarisability_Å3_per_formula_unit": 16.2, "static_permittivity_tensor": [[10.1, 0, -1.2], [0, 14.5, 0], [-1.2, 0, 18.7]], "electronic_permittivity_tensor": [[2.96, 0, -0.08], [0, 3.28, 0], [-0.08, 0, 3.2]], "born_charges_e": [{"site": "Ba", "mean": 2.85, "tensor": [[3.4, 0.02, 0.1], [0, 2.58, 0.03], [0.15, 0.04, 2.58]]}, {"site": "Th", "mean": 5.3, "tensor": [[4.23, 0, -0.32], [0, 5.95, 0], [-0.23, 0, 5.73]]}, {"site": "P", "mean": 3.45, "tensor": [[2.67, 0.07, -0.3], [0.32, 4.04, 0.19], [-0.47, -0.06, 3.65]]}, {"site": "O1", "mean": -1.79, "tensor": [[-1.93, 0.29, -0.01], [0.39, -1.82, -0.33], [0.01, -0.35, -1.63]]}, {"site": "O2", "mean": -1.99, "tensor": [[-1.43, -0.33, 0.26], [-0.5, -2.99, 0.7], [0.39, 0.67, -1.56]]}, {"site": "O3", "mean": -1.92, "tensor": [[-1.42, -0.15, 0.18], [-0.22, -1.46, -0.23], [0.07, -0.16, -2.88]]}, {"site": "O4", "mean": -1.82, "tensor": [[-1.69, -0.04, -0.01], [-0.12, -2.05, 0.4], [0.04, 0.45, -1.74]]}], "infrared_active_frequencies_cm-1": [50, 59, 72, 79, 87, 100, 109, 129, 159, 184, 184, 189, 197, 211, 229, 238, 265, 272, 400, 417, 458, 488, 531, 535, 544, 559, 597, 613, 943, 944, 999, 1003, 1014, 1037, 1043, 1105], "permittivity_that_each_adds": [0.99, 0.82, 0.49, 0.55, 0.01, 2.08, 1.49, 0.12, 0.63, 0.23, 1.05, 0.02, 0.5, 0.33, 0.41, 0.52, 0.01, 0.03, 0.06, 0.07, 0.01, 0.0, 0.07, 0.05, 0.06, 0.01, 0.11, 0.04, 0.0, 0.0, 0.19, 0.07, 0.09, 0.16, 0.04, 0.01], "other_optical_frequencies_cm-1": [68, 81, 94, 149, 179, 181, 195, 203, 211, 218, 229, 230, 251, 259, 261, 411, 415, 442, 443, 555, 559, 566, 569, 608, 640, 945, 951, 1004, 1011, 1013, 1030, 1045, 1045], "highest_polar_longitudinal_frequency_cm-1": 1148}, "ground_state": {"method": "r²SCAN", "program": "dft", "energy_above_hull_meV_per_atom": 0, "magnetic_order": "none"}, "notes_on_the_results": {"notes": ["Of the 11.3 that the ions add to the mean permittivity, 2.08 comes from the vibration at 100 cm⁻¹ (kinetic energy 68% O and 19% Th), 1.49 from that at 109 cm⁻¹ (71% Ba and 16% O) and 1.05 from that at 184 cm⁻¹ (68% O and 25% Th). The lowest vibration that adds 0.1 or more is at 50 cm⁻¹ (90% Ba), and adds 0.99. The polar vibrations' mean frequency, weighted by what each adds and taken over inverse squares, is 95 cm⁻¹.", "The lowest optical vibration's kinetic energy is 90% Ba, and the highest one's 57% O and 42% P.", "The structure's symmetry forbids piezoelectricity."]}, "run_times": {"this_property": ["r²SCAN DFPT Γ-point phonons, permittivity and Born charges with their ground state (24 atoms, 30 k-points, further k-points of its own for the field's response): 44 s on 16 vCPUs (AMD EPYC)."]}}